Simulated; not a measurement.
{"formula": "Hf2TiS6", "space_group": "C2/m", "property": "point defect", "of": {"defect": "S vacancy", "site": ["S", "4i", 0.3689, 0, 0.9778]}, "method": {"name": "DD-RSH-CAM supercell at one k-point, with the atoms held where r²SCAN+rVV10 left them after a search in PBEsol, and corrected for its size", "program": "VASP 6.6.1, with our DFT code for the band gap and the permittivities, and pydefect 0.10.1 for the correction", "known_error": "Seven anion vacancies' levels were 0.2 eV from measured ones on average."}, "notes": ["VASP then ran DD-RSH-CAM on four of the defect's structures and on the perfect cell, with the atoms held. Those are the states that were stable in r²SCAN or might become so, and the hybrid hasn't tested any other charge. The valence-band top is the perfect cell's highest level, moved by r²SCAN's step from its k-point to the true top, and the gap of 1.5 eV is DD-RSH-CAM's by our DFT code. These values leave out spin–orbit coupling, which hardly changes the ground state's gap. DD-RSH-CAM's share of exact exchange falls from 100% at short range to 11% at long range, which is the inverse of the crystal's electronic permittivity, and is half way between at 0.4 Å. Where a band edge is made of d levels whose shell isn't full, DD-RSH-CAM's gap can be far too wide: by 1 to 3 eV in the monoxides from MnO to NiO (Liu et al., 2020, J. Phys.: Condens. Matter 32, 015502). In our tests it is 0.7 eV too wide in TiO₂, whose shell is empty, and in LiCoO₂, whose cobalt has no moment, it is 6.5 eV where HSE06 gives 4.2."], "caution": "Some of these results are doubtful; see the notes after them.", "structure": {"cell": {"a": 13.21, "b": 3.564, "c": 8.495, "beta": 105.65}, "sites": [["Hf", "4i", 0.3342, 0, 0.6719], ["Ti", "2a", 0, 0, 0], ["S", "4i", 0.0262, 0, 0.2949], ["S", "4i", 0.306, 0, 0.3623], ["S", "4i", 0.3689, 0, 0.9778]], "relaxed_in": "r²SCAN+rVV10", "starting_structure": "a calculated one from the Alexandria database"}, "values": {"host_band_gap_eV": 1.52, "stable_charges": [2, 1, 0], "further_charges_may_be_stable": true, "transition_levels": [{"charges": "+2/+1", "above_valence_band_eV": 0.7, "below_conduction_band_eV": 0.81}, {"charges": "+1/0", "above_valence_band_eV": null, "below_conduction_band_eV": null}]}, "ground_state": {"method": "r²SCAN+rVV10", "program": "our DFT code", "energy_above_hull_meV_per_atom": 14, "magnetic_order": "none"}, "notes_on_the_results": {"notes": ["Charges from +2 to 0 were calculated, in a supercell of 54 atoms whose images lie 10.7 Å apart. There, at one mean-value k-point, away from Γ, VASP relaxed seven defect structures with PBEsol, and then, with r²SCAN+rVV10, the best at each charge that the defect held. A relaxation stops, often at its first step in the second functional, once it is predicted to gain under 4 meV more in the first or 8 meV in the second, and that gain is counted. One that runs out of steps may have up to 50 meV left. The size correction (after Kumagai and Oba) uses a static permittivity of 6 to over 200 by axis. Of three sites it is on the one that is lowest at a charge of +2, by 0.48 and 0.65 eV in PBEsol. Its other charges were started only there, and on another site its levels may differ.", "As the Fermi level rises through the gap, the defect's charge goes from +2 to +1, then 0. (+2/+1) lies 0.70 eV above the valence-band top and 0.81 eV below the conduction-band bottom. (+1/0) isn't settled: at a charge of 0, a further electron may well be held like the one before it, but this method can't show by how much. It isn't known whether the defect can turn negative.", "Counting from the valence-band top, the study from r²SCAN+rVV10's energies, in HSE06's gap of 1.3 eV, has (+2/+1) at 0.77 eV; (+1/0) not settled. That puts (+2/+1) 0.54 eV below HSE06's conduction-band bottom. Not all of that study's levels are settled.", "At a charge of +2, its 2 nearest Ti (at first 2.46 Å away) move about 0.35 Å outwards, and its nearest Hf (at first 2.51 Å away) moves about 0.3 Å outwards. At a charge of +1, with one unpaired electron and 77% of the atoms' spin on one Ti, its 2 nearest Ti (at first 2.46 Å away) move about 0.35 Å outwards, and its nearest Hf (at first 2.51 Å away) moves about 0.3 Å outwards.", "These further numbers aren't settled. By DD-RSH-CAM's own states, at +2, +1 and 0, (+1/0) lies 0.14 eV inside the conduction band. The energy of so spread an electron depends on the cell. At its one k-point, the perfect crystal's lowest empty level lies 0.24 eV above the conduction-band bottom, and the electron gains up to 0.19 eV by exchange with itself.", "The remaining notes are on the crystal's structure and ground state.", "At its size, the gap in r²SCAN+rVV10 is typically 20 to 40% too narrow, by our tests, and can be under half the real one."]}, "run_times": {"this_property": ["Our DFT code, r²SCAN DFPT permittivity and Born charges with their ground state (9 atoms, 225 k-points, further k-points of its own for the field's response): 39 s on 16 vCPUs (AMD EPYC).", "Our DFT code, RPA@r²SCAN dielectric matrix at one q-point with its ground state (9 atoms, 3 k-points, 803 empty bands, 150 eV screening cutoff): 11 s on 16 vCPUs (AMD EPYC).", "Our DFT code, DD-RSH-CAM single point (9 atoms, 96 k-points): 64 min on 16 vCPUs (Intel Xeon).", "Our DFT code, DD-RSH-CAM's screened stand-in single point with band energies (9 atoms, 96 k-points, bands at 8 k-points): 2.5 h on 16 vCPUs (Intel Xeon).", "Our DFT code, r²SCAN single point, 2 runs (9 atoms): 7 s (60 k-points) and 16 s (225 k-points) on 4 vCPUs (AMD EPYC).", "Our DFT code, r²SCAN single point with band energies (9 atoms, 120 k-points, bands at 206 k-points): 10 s on 16 vCPUs (AMD EPYC).", "Our DFT code, r²SCAN single point with band energies (9 atoms, 120 k-points, bands at 52 k-points): 15 s on 4 vCPUs (AMD EPYC).", "Our DFT code, HSE06 single point with band energies (9 atoms, 96 k-points, bands at 8 k-points): 60 min on 16 vCPUs (AMD EPYC).", "Our DFT code, r²SCAN single point with band energies (9 atoms, 135 k-points, bands at 4 k-points): 9 s on 4 vCPUs (AMD EPYC).", "Our DFT code, r²SCAN DFPT Γ-point phonons, permittivity and Born charges with their ground state (9 atoms, 225 k-points, further k-points of its own for the field's response): 67 s on 16 vCPUs (AMD EPYC).", "Our DFT code, r²SCAN DFPT Γ-point phonons with their ground state (9 atoms, 960 k-points): 1.7 min on 16 vCPUs (AMD EPYC).", "pydefect, finite-size charge corrections, 13 runs: 2 to 8 s each on 4 vCPUs, summing to 43 s.", "Its runs, timed or not, include those on the perfect crystal, and the semilocal search for the defect's structures."]}}